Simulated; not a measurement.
{"series": "Exchange of hydroxide, oxide or water for H₂O₂, to give Ru(IV) with 1 × peroxide, at a net charge of q", "what_changes": "the net charge q, by protons", "about": "These values are gathered from the members' own records, and the series may have further members that aren't given here. A pair of members is compared in the methods that have both. The methods disagree on it if two put it in opposite orders, each by more than any stated margin, and it's otherwise too close to tell if one is within that margin. Signs are counted likewise. A percentage is null where the mean size is within the margin. Agreement between methods doesn't show that they're right.", "quantities": [{"quantity": "log₁₀ K of exchange, with 12 outer waters", "methods_and_checks": ["Single points in def2-TZVPD and SMD water, with any CCSD(T) in a local approximation (DLPNO) and near its basis limit, on B3LYP-D4's structures and vibrations of the lowest forms that a learned potential proposed, at 25 °C. Any CCSD(T) has ωB97M-V's outer waters. All methods share their arrangements, which scatter by about 6 kJ/mol a solute, so small differences between members may be chance. We found too few measured constants of this sort to check it. As a rough guide, this is the check of our binding constants. Against 553 binding constants that were measured, or follow from measured constants, ωB97M-V's values with 12 outer waters were 2.5 powers of ten off on average (50% of their mean size), with a mean error of +1.8."], "members": [{"member": "q = +2", "note": "[RuO(H₂O)₅]²⁺ + H₂O₂ ⇌ [Ru(HO₂)(OH)(H₂O)₄]²⁺ + H₂O.", "ωB97M-V": 3.3, "PBE0-D3(BJ)": 6.4, "r²SCAN-D4": 9.2}, {"member": "q = 0", "note": "[Ru(OH)₄(H₂O)₂] + H₂O₂ ⇌ [Ru(HO₂)(OH)₃(H₂O)₂] + H₂O.", "ωB97M-V": 1.4, "PBE0-D3(BJ)": 2.6, "r²SCAN-D4": 3.4}], "agreement": {"margin": 0.5, "all methods": {"on_each_member's_sign": {"agree": 2, "disagree": 0}, "on_each_pair's_order": {"agree": 1, "disagree": 0}}, "PBE0-D3(BJ) against ωB97M-V": {"on_each_member's_sign": {"agree": 2, "disagree": 0}, "on_each_pair's_order": {"agree": 1, "disagree": 0}, "mean_difference": 2.15, "mean_absolute_difference_as_percent_of_the_mean_size": 91.5, "mean_absolute_difference_in_changes_between_members_as_percent_of_their_mean_size": 100.0}, "r²SCAN-D4 against ωB97M-V": {"on_each_member's_sign": {"agree": 2, "disagree": 0}, "on_each_pair's_order": {"agree": 1, "disagree": 0}, "mean_difference": 3.95, "mean_absolute_difference_as_percent_of_the_mean_size": 168.1, "mean_absolute_difference_in_changes_between_members_as_percent_of_their_mean_size": 205.3}}}, {"quantity": "log₁₀ K of exchange, with no outer waters", "methods_and_checks": ["Single points in def2-TZVPD and SMD water, with any CCSD(T) in a local approximation (DLPNO) and near its basis limit, on B3LYP-D4's structures and vibrations of the lowest forms that a learned potential proposed, at 25 °C. Each species' form was chosen by ωB97M-V, allowing for outer waters, and so needn't be its lowest without them, or in another method. We found too few measured constants of this sort to check it. As a rough guide, this is the check of our binding constants. Against 553 binding constants that were measured, or follow from measured constants, ωB97M-V's values with no outer waters were 9.3 powers of ten off on average (185% of their mean size), with a mean error of +9.3."], "members": [{"member": "q = +2", "note": "[RuO(H₂O)₅]²⁺ + H₂O₂ ⇌ [Ru(HO₂)(OH)(H₂O)₄]²⁺ + H₂O.", "ωB97M-V": 1.5, "PBE0-D3(BJ)": 4.0, "r²SCAN-D4": 7.6, "LC-ωPBE-D3(BJ)": 1.9}, {"member": "q = 0", "note": "[Ru(OH)₄(H₂O)₂] + H₂O₂ ⇌ [Ru(HO₂)(OH)₃(H₂O)₂] + H₂O.", "ωB97M-V": 4.3, "PBE0-D3(BJ)": 5.0, "r²SCAN-D4": 6.9, "LC-ωPBE-D3(BJ)": 4.0}], "agreement": {"margin": 0.5, "all methods": {"on_each_member's_sign": {"agree": 2, "disagree": 0}, "on_each_pair's_order": {"agree": 0, "disagree": 1}}, "PBE0-D3(BJ) against ωB97M-V": {"on_each_member's_sign": {"agree": 2, "disagree": 0}, "on_each_pair's_order": {"agree": 1, "disagree": 0}, "mean_difference": 1.6, "mean_absolute_difference_as_percent_of_the_mean_size": 55.2, "mean_absolute_difference_in_changes_between_members_as_percent_of_their_mean_size": 64.3}, "r²SCAN-D4 against ωB97M-V": {"on_each_member's_sign": {"agree": 2, "disagree": 0}, "on_each_pair's_order": {"agree": 0, "disagree": 1}, "mean_difference": 4.35, "mean_absolute_difference_as_percent_of_the_mean_size": 150.0, "mean_absolute_difference_in_changes_between_members_as_percent_of_their_mean_size": 125.0}, "LC-ωPBE-D3(BJ) against ωB97M-V": {"on_each_member's_sign": {"agree": 2, "disagree": 0}, "on_each_pair's_order": {"agree": 1, "disagree": 0}, "mean_difference": 0.05, "mean_absolute_difference_as_percent_of_the_mean_size": 12.1, "mean_absolute_difference_in_changes_between_members_as_percent_of_their_mean_size": 25.0}}}, {"quantity": "the product's shortest bond from the centre to that ligand, in Å", "methods_and_checks": ["B3LYP-D4 in C-PCM water, with no outer waters. Each species' form was chosen by ωB97M-V, allowing for outer waters, and so needn't be its lowest without them, or in another method."], "members": [{"member": "q = +2", "note": "In [Ru(HO₂)(OH)(H₂O)₄]²⁺.", "B3LYP-D4": 1.889}, {"member": "q = 0", "note": "In [Ru(HO₂)(OH)₃(H₂O)₂].", "B3LYP-D4": 1.92}]}]}